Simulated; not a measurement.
{"formula": "Sc2ZrAl5", "space_group": "I4/mmm", "property": "magnetic ordering temperature, exchange couplings and magnons", "method": {"name": "r²SCAN linear response, with a classical Monte Carlo", "program": "The DFT code and UppASD 6.0.2"}, "notes": ["The spins are turned slightly, with all the electrons free to relax, and the energy is mapped on E = −Σ J e·e over pairs of unit vectors, so a positive J favours parallel spins.", "The Curie–Weiss temperature is much rougher than an ordering temperature, and can have the wrong sign where couplings compete.", "A coupling's neighbours are the number of such pairs that an atom of its first site has, on average."], "caution": "Some of these results are doubtful; see the notes after them.", "structure": {"cell": {"a": 4.104, "c": 17.201}, "sites": [["Sc", "4e", 0, 0, 0.2392], ["Zr", "2a", 0, 0, 0], ["Al", "2b", 0, 0, 0.5], ["Al", "8g", 0, 0.5, 0.1228]], "relaxed_in": "r²SCAN", "starting_structure": "a calculated one from the Alexandria database"}, "values": {"curie_temperature_K": 93, "mean_field_temperature_K": 136, "curie_weiss_temperature_K": 136, "model_keeps_the_order": true, "magnon_bandwidth_meV": 466, "spin_wave_stiffness_meV_Å2": 688, "exchange_stiffness_pJ_per_m": 1.2, "mean_spins_with_what_they_induce_μB": {"Sc": 0.31}, "chief_couplings": [{"pair": "Sc–Sc", "distance_Å": 2.93, "neighbours": 4, "J_meV": 8.1}, {"pair": "Sc–Sc", "distance_Å": 4.1, "neighbours": 4, "J_meV": -0.6}, {"pair": "Sc–Sc", "distance_Å": 6.5, "neighbours": 8, "J_meV": 0.2}, {"pair": "Sc–Sc", "distance_Å": 13.54, "neighbours": 16, "J_meV": 0.08}]}, "ground_state": {"method": "r²SCAN", "program": "dft", "energy_above_hull_meV_per_atom": 54, "magnetic_order": "ferromagnetic", "kind_of_order_is_decided_in_this_method": false}, "notes_on_the_results": {"notes": ["No d or f shell in it has a moment of over 0.25 μB, so the model takes the atoms with the largest moments for its spins. Such moments needn't act as rigid spins, so its temperatures may be far off.", "In this calculation it is a metal.", "All of one atom's couplings add up to: Sc +35.1 meV. The model fades them out between 12 and 24 Å, and each sum is of the faded ones, though the chief couplings are given whole.", "In the model this order is stable against every small turn, so no spiral, canting or other order lies lower.", "Moments this small change their size as they turn, which the model leaves out, so the temperatures may be wrong by a factor of two or more.", "The magnons are from linear spin-wave theory without anisotropy. Their stiffness is the geometric mean of three principal values that run from 590 to 920 meV Å². The higher magnons would be broadened by the electrons' spin flips. The model holds these small moments at a fixed size, so its magnons may be far off.", "The response is on a k-mesh of 576 points, with a smearing of 0.1 eV.", "A metal's distant couplings converge slowly. In our test on 142 metals of up to 16 atoms, by the force theorem, a k-mesh 1.5 times as fine, with the couplings faded out by 36 Å, changed the mean-field temperature by a median 1%. It changed those stiffnesses and magnon speeds that we would give as values by a median 3%, and one in ten by over 14%, and it reversed the order's stability against small turns in 9 of the metals.", "The remaining notes are on the crystal's structure and ground state.", "The magnetic order is undecided, since the lowest states are too close to rank with confidence. DFT often gives a metal weak moments that the real one lacks, so this one's may not be real."]}, "run_times": {"this_property": ["r²SCAN single point (8 atoms, 100 k-points, spin-polarised, light settings): 7 s on 4 vCPUs (AMD EPYC).", "r²SCAN single point with exchange couplings (8 atoms, 576 k-points, spin-polarised): 4.9 min on 4 vCPUs (Intel Xeon).", "UppASD, classical Heisenberg Monte Carlo temperature scan with the model's ground state and spin waves (2 spins and 792 couplings per cell, supercells of some thousands of spins): 8.8 min on 2 vCPUs (Intel Xeon).", "Together these used 38 vCPU-minutes."]}}